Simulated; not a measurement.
{"formula": "La2Ti2O7", "space_group": "P2_1", "property": "relaxed structure and ground state", "method": {"name": "BEEF-vdW", "program": "VASP 6.6.1", "in_general": "The crystal is relaxed with density functional theory in VASP, a plane-wave PAW code, using BEEF-vdW, a nonlocal van der Waals functional that was trained on molecules, solids and surfaces, with spin. DFT starts from a learned potential's guess (PET-MAD or PET-OMat) where that lies near the starting structure, and from the starting structure too where the guess goes far. A few collinear magnetic orders are tried wherever a moment survives, and the relaxation keeps the starting symmetry unless such an order lowers it. All this is at 0 K, for perfectly ordered crystals, without zero-point energy, spin–orbit coupling or a Hubbard U. VASP gives the energies, forces and stresses, and our own optimiser moves the atoms and the cell, with the stress corrected for the finite cutoff."}, "values": {"volume_Å3_per_atom": 13.19, "density_g_per_cm3": 5.56, "formation_energy_eV_per_atom": -3.37, "band_gap_eV": 2.99, "least_direct_gap_eV": 3.01, "magnetic_order": "none"}, "structure": {"cell": {"a": 7.806, "b": 5.66, "c": 13.278, "beta": 98.5}, "sites": [["La", "2a", 0.148, -0.0389, 0.0803], ["La", "2a", 0.2279, 0.5725, 0.4061], ["La", "2a", 0.2797, 0.0781, 0.6158], ["La", "2a", 0.3499, 0.5, 0.8874], ["Ti", "2a", 0.0334, 0.5641, 0.6218], ["Ti", "2a", 0.0743, 0.0174, 0.8228], ["Ti", "2a", 0.4171, 0.5121, 0.1735], ["Ti", "2a", 0.4724, 0.0657, 0.3766], ["O", "2a", 0.0389, 0.3186, 0.5214], ["O", "2a", 0.0281, 0.8831, 0.6842], ["O", "2a", 0.0839, 0.7586, 0.9046], ["O", "2a", 0.1085, 0.3778, 0.7286], ["O", "2a", 0.1218, 0.2375, 0.9305], ["O", "2a", 0.1734, 0.607, 0.1939], ["O", "2a", 0.2226, 0.0297, 0.3904], ["O", "2a", 0.2732, 0.6542, 0.5923], ["O", "2a", 0.3278, 0.0017, 0.8079], ["O", "2a", 0.3833, 0.2419, 0.1063], ["O", "2a", 0.403, 0.7267, 0.0608], ["O", "2a", 0.4365, 0.3851, 0.3166], ["O", "2a", 0.4722, 0.3185, 0.5226], ["O", "2a", 0.4936, 0.8801, 0.2696]], "relaxed_in": "BEEF-vdW", "starting_structure": "a measured one from the Crystallography Open Database", "before_relaxation": {"space_group": "P2_1", "cell": {"a": 7.8, "b": 5.546, "c": 13.011, "beta": 98.6}, "sites": [["La", "2a", 0.1475, 0, 0.0836], ["La", "2a", 0.2259, 0.587, 0.4007], ["La", "2a", 0.2789, 0.0913, 0.6138], ["La", "2a", 0.3502, 0.5387, 0.8909], ["Ti", "2a", 0.032, 0.5783, 0.6191], ["Ti", "2a", 0.078, 0.0467, 0.8228], ["Ti", "2a", 0.4167, 0.5438, 0.1737], ["Ti", "2a", 0.4729, 0.0815, 0.38], ["O", "2a", 0.03, 0.3173, 0.516], ["O", "2a", 0.033, 0.8813, 0.687], ["O", "2a", 0.089, 0.7873, 0.909], ["O", "2a", 0.098, 0.3723, 0.726], ["O", "2a", 0.121, 0.2633, 0.932], ["O", "2a", 0.175, 0.6203, 0.2], ["O", "2a", 0.224, 0.0423, 0.391], ["O", "2a", 0.275, 0.6433, 0.59], ["O", "2a", 0.327, 0.0183, 0.812], ["O", "2a", 0.387, 0.2723, 0.102], ["O", "2a", 0.401, 0.7523, 0.06], ["O", "2a", 0.441, 0.3863, 0.311], ["O", "2a", 0.479, 0.3153, 0.52], ["O", "2a", 0.483, 0.8783, 0.271]]}}, "measured": ["Measured at an unlisted temperature: a = 7.800 Å, b = 5.546 Å, c = 13.011 Å and β = 98.60° (Gasperin, Acta Crystallographica B, 1975; COD 1001022). The relaxed volume is 4.3% larger. In the measured cell, the relaxed fractional coordinates put every atom within 0.15 Å of its measured place."], "notes_on_the_results": {"notes": ["Relaxed La₂Ti₂O₇: space group P2_1, 44 atoms in the primitive cell, 13.19 Å³ per atom, 5.56 g/cm³", "Neighbours: La1 has 7 O at 2.42 to 2.58 Å [2 more O at 3.44 to 3.49 Å]. La2 has 10 O at 2.40 to 3.08 Å [2 more O at 3.42 Å]. La3 has 9 O at 2.42 to 2.97 Å [3 more O at 3.21 to 3.28 Å]. La4 has 9 O at 2.45 to 3.03 Å [1 more O at 3.23 Å]. Ti1, Ti2, Ti3 and Ti4 have 6 O (5 at 1.77 to 2.03 and 1 at 2.39 to 2.47 Å) [TiO₆ octahedron, uneven bonds, angles 76 to 104°]. O1 and O13 have 2 Ti (1 at 1.93 to 1.94 and 1 at 2.39 to 2.41 Å) and 3 La at 2.49 to 2.79 Å. O2, O6 and O12 have 2 Ti at 1.97 to 2.03 Å (134 to 147° apart) and 2 La at 2.40 to 2.79 Å. O3, O5 and O11 have 1 Ti at 1.82 to 1.92 Å and 3 La at 2.44 to 2.62 Å. O4 and O14 have 2 Ti (1 at 1.79 and 1 at 2.43 to 2.47 Å) and 2 La at 2.66 to 2.75 Å. O7 and O9 have 2 Ti at 1.97 to 2.02 Å (165 to 167° apart) and 3 La (1 at 2.56 to 2.60 and 2 at 2.97 to 3.08 Å). O8 has 2 Ti at 2.03 Å (143° apart) and 2 La at 2.42 and 2.49 Å. O10 has 1 Ti at 1.77 Å and 2 La at 2.42 and 2.48 Å. The shortest La–Ti distance is 3.36 Å, Ti–Ti 3.67 Å and La–La 3.89 Å.", "Formation energy: −3.370 eV per atom, from double hcp La (space group P6_3/mmc), hcp Ti (space group P6_3/mmc) and O₂ molecules.", "Magnetism: no moments survive from a start with parallel spins.", "Band gap (BEEF-vdW): 2.99 eV, indirect, from a point near k = (0, 0.17, 0) to Γ. At their nearest, the two edges' k-points lie 0.19 Å⁻¹ apart. The least direct gap is 3.01 eV, at Γ. Here k is in the reciprocal axes of the conventional cell."]}, "run_times": {"this_calculation": ["The learned potential PET-MAD, first guess at the structure, which DFT may not use (44 atoms): 22 s on 4 vCPUs (AMD EPYC).", "VASP, BEEF-vdW single point, 2 runs (44 atoms): 15 min (12 k-points, spin-polarised, light settings) and 1.9 h (36 k-points) on 32 vCPUs (AMD EPYC).", "The learned potential PET-OMat, finite-difference Hessian to precondition DFT's relaxation (44 atoms): 35 s on 4 vCPUs (AMD EPYC).", "VASP, BEEF-vdW relaxation (44 atoms, 12 k-points, 7 steps): 2.5 h on 32 vCPUs (AMD EPYC).", "VASP, BEEF-vdW single point with band energies (44 atoms, 18 k-points, bands at 87 k-points): 2.9 h on 32 vCPUs (AMD EPYC).", "Together these used 240 vCPU-hours."]}}